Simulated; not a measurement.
{"formula": "AuS", "space_group": "C2/m", "property": "lattice thermal conductivity", "of": {"temperature_K": 300}, "method": {"name": "the phonons' Boltzmann equation with three-phonon, four-phonon and isotope scattering, and wave-like tunnelling between branches, on forces from r²SCAN+rVV10", "program": "The DFT code, phono3py 4.13 and FourPhonon 1.3, with our own scripts for the force constants", "known_error": "In our test of r²SCAN+rVV10 near 300 K on 14 crystals of layers or chains, and none of molecules, it was typically a factor of 1.4 from the measured value, and mostly too high."}, "notes": ["The conductivity is a mean over directions, for the perfect lattice as it is at 0 K, whether or not that survives to this temperature.", "The force constants were fitted to the forces in 192 randomly displaced supercells, with Born charges found by perturbation theory with r²SCAN.", "Across weak bonds the value is the least sure: in three layered crystals, other random supercells moved it by 11 to 24%, and the ratio of the best direction to the worst by up to 37%.", "The strongest bonds set the cubic forces' share, which says little of a loosely held atom.", "The carriers' medians are weighted by the heat that each mode carries, and that of the free path needn't be the product of the other two. These medians follow whichever modes still carry the heat, so more scattering can raise them.", "The carriers' speed along a direction is only its part that way, and the figures that name no direction are of the mean.", "Branches are counted from the lowest at each wavevector.", "The phonons' mesh has 3,762 wavevectors, and a listed mode's share of the heat is that of all its equivalent wavevectors together. The modes nearest Γ also stand for the longer waves that the mesh misses, so their shares, and those of the lowest frequencies, depend on the mesh.", "The grains' walls are taken to scatter every phonon. The values by axis within one grain include tunnelling.", "An element's sites are numbered in the order in which the structure lists them.", "Wavevectors q are in the reciprocal axes of the conventional cell.", "The values leave out spin–orbit coupling."], "caution": "The crystal's structure or ground state is in some doubt; see the notes after the results.", "values": {"conductivity_W_per_m_K": 13, "conductivity_by_axis_W_per_m_K": {"a": 2.7, "b": 28, "c": 10}, "principal_conductivities_W_per_m_K": [2.0, 10, 28], "isotopically_pure_conductivity_W_per_m_K": 13, "conductivity_in_100_nm_grains_W_per_m_K": 8.3, "conductivity_by_axis_within_one_100_nm_grain_W_per_m_K": {"a": 1.7, "b": 17, "c": 7.0}, "frequency_below_which_heat_is_carried_in_100_nm_grains_cm-1": {"50%": 64, "90%": 130}, "percent_of_heat_by_the_lowest_three_branches_in_100_nm_grains": 52, "lattice_thermal_diffusivity_mm2_per_s": 7.7, "isochoric_heat_capacity_MJ_per_m3_K": 1.74, "heat_carriers": {"median_free_path_nm": 50, "median_speed_km_per_s": 1.7, "median_lifetime_ps": 29, "percent_of_heat_capacity_that_carries_half_the_heat": 6.7}, "heat_carriers_along_the_best_direction": {"median_speed_km_per_s": 1.8, "median_lifetime_ps": 26, "percent_of_heat_capacity_that_carries_half_the_heat": 4.1}, "heat_carriers_along_the_worst_direction": {"median_speed_km_per_s": 0.67, "median_lifetime_ps": 42, "percent_of_heat_capacity_that_carries_half_the_heat": 1.1}, "frequency_below_which_heat_is_carried_cm-1": {"50%": 51, "90%": 119}, "percent_of_heat_by_frequency_cm-1": {"0 to 20": 12, "20 to 40": 29, "40 to 60": 15, "60 to 80": 14, "80 to 100": 10, "100 to 120": 11, "120 to 140": 5, "over 140": 4}, "percent_of_heat_by_branch": {"1": 17, "2": 18, "3": 25, "4": 6, "5": 14, "6": 18, "7 to 12": 2}, "modes_that_carry_the_most_heat": [{"branch": 3, "at": "q = (0, 1/19, 0)", "equivalent_wavevectors": 2, "frequency_cm-1": 19, "speed_km_per_s": 3.5, "lifetime_ps": 280, "percent_of_heat": 1.5}, {"branch": 3, "at": "q = (1/9, 1/19, 0)", "equivalent_wavevectors": 4, "frequency_cm-1": 20, "speed_km_per_s": 3.4, "lifetime_ps": 160, "percent_of_heat": 1.3}, {"branch": 3, "at": "q = (1/9, 1/19, −1/11)", "equivalent_wavevectors": 4, "frequency_cm-1": 21, "speed_km_per_s": 3.1, "lifetime_ps": 130, "percent_of_heat": 0.8}, {"branch": 3, "at": "q = (0, 1/19, 1/11)", "equivalent_wavevectors": 4, "frequency_cm-1": 22, "speed_km_per_s": 3.3, "lifetime_ps": 100, "percent_of_heat": 0.8}, {"branch": 3, "at": "q = (0, 0, 1/11)", "equivalent_wavevectors": 2, "frequency_cm-1": 12, "speed_km_per_s": 2.6, "lifetime_ps": 170, "percent_of_heat": 0.5}, {"branch": 2, "at": "q = (0, 1/19, 1/11)", "equivalent_wavevectors": 4, "frequency_cm-1": 12, "speed_km_per_s": 1.9, "lifetime_ps": 140, "percent_of_heat": 0.4}, {"branch": 2, "at": "q = (1/3, 1/19, −2/11)", "equivalent_wavevectors": 4, "frequency_cm-1": 22, "speed_km_per_s": 2.9, "lifetime_ps": 81, "percent_of_heat": 0.3}, {"branch": 3, "at": "q = (1/9, 1/19, 1/11)", "equivalent_wavevectors": 4, "frequency_cm-1": 24, "speed_km_per_s": 3.0, "lifetime_ps": 60, "percent_of_heat": 0.3}], "heat_capacity_weighted_anharmonic_linewidth_percent_of_frequency": 0.61, "cubic_forces_at_classical_thermal_displacements_percent_of_harmonic": 18, "four_phonon_percent_of_heat_carrying_phonons_scattering": 12, "tunnelling_percent_of_conductivity": 0}, "structure": {"cell": {"a": 8.185, "b": 3.503, "c": 6.198, "beta": 103.95}, "sites": [["Au", "2a", 0, 0, 0], ["Au", "2d", 0, 0.5, 0.5], ["S", "4i", 0.1454, 0, 0.7252]], "relaxed_in": "r²SCAN+rVV10", "starting_structure": "a calculated one from the Open Quantum Materials Database"}, "ground_state": {"method": "r²SCAN+rVV10", "program": "dft", "energy_above_hull_meV_per_atom": 0, "magnetic_order": "none"}, "notes_on_the_results": {"notes": ["The direction of the lowest principal value lies 3° from the normal to b and c.", "The conductivity would be 19% higher without four-phonon scattering, and 13% lower in the relaxation-time approximation.", "Our own correction for the longest sound waves, which phono3py's mesh samples poorly, gives 3% of the conductivity.", "By the fitted force constants, the lowest optical mode at Γ is 62 cm⁻¹, moving the atoms mostly along a, with 94% of its kinetic energy on Au (53% on Au1 and 41% on Au2); and the lowest mode of the waves that double the cell, at the zone-boundary point q = (1, 0, 0), is 22 cm⁻¹, moving the atoms mostly along b, with 87% of its kinetic energy on Au (44% on Au2 and 43% on Au1) and 13% on S. Under 40 cm⁻¹ the fit can be off by tens of cm⁻¹, and can hide a weak instability. A mode can be low because its atoms are heavy, so these shares needn't show which atom is held most loosely.", "A separate calculation of its harmonic spectrum, by frozen waves, found no imaginary mode at its own wavevectors.", "The remaining notes are on the crystal's structure and ground state.", "At its size, the gap in r²SCAN+rVV10 is typically 20 to 40% too narrow, by our tests, and can be under half the real one."]}, "run_times": {"this_property": ["Drawing of randomly displaced supercells: 2 s on 4 vCPUs (Intel Xeon).", "r²SCAN+rVV10 single point, 60 runs: from 6 s (24 atoms, 16 k-points) to 18 s (32 atoms, 3×3×3 k-mesh) on 16 vCPUs, summing to 9.3 min.", "r²SCAN+rVV10 single point, 136 runs: from 9 s (16 atoms, 16 k-points) to 24 s (32 atoms, 2×2×2 k-mesh) on 4 vCPUs (AMD EPYC), summing to 35 min.", "r²SCAN DFPT permittivity and Born charges with their ground state (4 atoms, 240 k-points, further k-points of its own for the field's response): 23 s on 16 vCPUs (AMD EPYC).", "phono3py and FourPhonon, phonon Boltzmann transport with three-phonon scattering and randomly sampled four-phonon processes, after a fit of force constants to given forces (4 atoms, 3,762 three-phonon q-points): 9.7 min on 16 vCPUs (AMD EPYC).", "Together these used 7.5 vCPU-hours."]}}